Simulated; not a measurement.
{"formula": "Rb3CoO2", "space_group": "Pnma", "property": "band gap and magnetic moments under pressure", "method": {"name": "r²SCAN, from cells of slightly less and more volume with the shape and atoms relaxed, at 0 K", "program": "dft", "known_error": "In our tests of r²SCAN on nine mostly stiff crystals without moments, the gap's dE/d ln V was on average 1.0 eV from the measured one and its dE/dP 7 meV per GPa, though a soft crystal's error per GPa can be many times that, and those tests say nothing of a magnet's slopes."}, "notes": ["The remaining notes are on the crystal's structure and ground state.", "r²SCAN can choose the wrong magnetic order, or give one to a crystal that really has none."], "caution": "The crystal's structure or ground state is in some doubt; see the notes after the results.", "values": {"gap_slope_with_pressure_meV_per_GPa": 89.0, "gap_slope_with_log_volume_eV": -2.26, "least_direct_gap_slope_with_log_volume_eV": -2.29, "log_moment_slope_with_log_volume": 0.06, "hydrostatic_bulk_modulus_GPa": 25.4}, "structure": {"cell": {"a": 12.318, "b": 7.671, "c": 6.193}, "sites": [["Rb", "4c", 0.1022, 0.25, 0.2227], ["Rb", "8d", 0.1367, 0.0007, 0.6848], ["Co", "4c", 0.3808, 0.25, 0.6952], ["O", "4c", 0.2851, 0.25, 0.4862], ["O", "4c", 0.4703, 0.25, 0.9139]], "relaxed_in": "r²SCAN", "starting_structure": "a measured one from the Crystallography Open Database"}, "ground_state": {"method": "r²SCAN", "program": "dft", "energy_above_hull_meV_per_atom": 0, "band_gap_eV": 1.45, "magnetic_order": "antiferromagnetic"}, "notes_on_the_results": {"notes": ["With 2% less and more volume (steps of 0.02 in ln V), and the shape and atoms relaxed, in the same magnetic order, the pressure changes by +0.53 and −0.48 GPa, which is a bulk modulus of 25.4 GPa. Each 1% of volume changes a by 0.26%, b by 0.39% and c by 0.34%.", "The r²SCAN gap changes by +45 meV when squeezed and by −45 meV when stretched, so dE/d ln V is −2.26 eV and dE/dP is 89.0 meV per GPa.", "The least direct gap changes by +46 meV when squeezed and by −46 meV when stretched, so its dE/d ln V is −2.29 eV and its dE/dP is 90.1 meV per GPa.", "The integral of the spin density's size, which is 0.41 μB per atom, changes by −0.12% when squeezed and by +0.13% when stretched, so d ln m/d ln V is 0.06.", "The remaining notes are on the crystal's structure and ground state.", "Without a U, the gap in r²SCAN of a compound with moments on an open d shell can be several times too narrow."]}, "run_times": {"this_property": ["r²SCAN relaxation in a fixed cell, 6 runs (24 atoms, 90 k-points, spin-polarised): from 72 s (2 steps) to 2.5 min (4 steps) on 16 vCPUs (AMD EPYC), summing to 10 min.", "r²SCAN single point with band energies, 3 runs (24 atoms, 90 k-points, bands at 35 k-points, spin-polarised): 43 to 78 s each on 16 vCPUs (AMD EPYC), summing to 3.0 min.", "Together these used 3.6 vCPU-hours."]}}